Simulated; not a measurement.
{"formula": "WGaAl4", "space_group": "P6_322", "property": "electric field gradients and quadrupole couplings", "method": {"name": "r²SCAN", "program": "dft", "known_error": "In our tests on 74 crystals, 83 quadrupole couplings of various elements lay typically 10% from the measured ones, and within 25% four times in five, though small ones can be far off."}, "notes": ["The gradients are for atoms at rest. Vzz is the tensor's principal value of largest size. A coupling is the size of eQVzz/h, for the isotope's tabulated quadrupole moment Q (Stone, IAEA, INDC(NDS)-0833, 2021). A site's number counts its element's sites in the structure's order.", "Spin–orbit coupling is left out, which can move the gradients at and beside W. In our tests it moved some heavy elements' by next to nothing, and Bi's in Bi₂Se₃ by over half.", "We haven't compared a gradient at W with measurement, so the known error doesn't cover it."], "caution": "Some of these results are doubtful; see the notes after them.", "structure": {"cell": {"a": 4.891, "c": 8.755}, "sites": [["W", "2c", "1/3", "2/3", 0.25], ["Ga", "2d", "1/3", "2/3", 0.75], ["Al", "2b", 0, 0, 0.25], ["Al", "6g", 0.6622, 0, 0]], "relaxed_in": "r²SCAN", "starting_structure": "a calculated one, made by putting other elements into a structure from the Materials Project or the Crystallography Open Database and relaxing it with the learned potential PET-OMat"}, "values": {"sites": {"W": {"Vzz_1e21_V_per_m2": 8.01, "asymmetry": 0.0}, "Ga": {"Vzz_1e21_V_per_m2": 3.25, "asymmetry": 0.0, "isotope": "69Ga", "quadrupole_coupling_size_MHz": 13.4, "highest_NQR_line_MHz": 6.71}, "Al1": {"Vzz_1e21_V_per_m2": 2.17, "asymmetry": 0.0, "Vzz_axis": "along c", "isotope": "27Al", "quadrupole_coupling_size_MHz": 7.7, "highest_NQR_line_MHz": 2.31}, "Al2": {"Vzz_1e21_V_per_m2": -3.66, "asymmetry": 0.61, "Vzz_axis": "at 17° to its shortest bond (to W)", "isotope": "27Al", "quadrupole_coupling_size_MHz": 13.0, "highest_NQR_line_MHz": 3.66}}}, "ground_state": {"method": "r²SCAN", "program": "dft", "energy_above_hull_meV_per_atom": 33, "magnetic_order": "none"}, "notes_on_the_results": {"notes": ["By Löwdin's projections, Al1's p orbital along the axis of Vzz holds 0.60 electrons, and the two across it 0.74 each on average; Al2's p orbital along the axis of Vzz holds 0.82 electrons, and the two across it 0.63 each on average. These counts move charge from anions to cations, so they compare only between sites with like neighbours, and to about 0.03 electron. In our tests an imbalance of under 0.2 electron followed the gradient poorly.", "At W and Ga, a coarser mesh of k-points may change the gradient by up to a quarter, or by 0.04 × 10²¹ V/m² where it is small."]}, "run_times": {"this_property": ["r²SCAN single point with electric field gradients (12 atoms, 1,352 k-points): 8 s on 16 vCPUs (AMD EPYC).", "r²SCAN single point with electric field gradients (12 atoms, 600 k-points): 16 s on 4 vCPUs (AMD EPYC).", "r²SCAN single point (12 atoms, 600 k-points): 19 s on 4 vCPUs (AMD EPYC).", "Together these used 4.5 vCPU-minutes."]}}